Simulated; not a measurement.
{"formula": "Y2CO", "space_group": "R-3m", "property": "plasma frequency and Fermi velocity", "method": {"name": "r²SCAN", "program": "The DFT code and BoltzTraP2 26.3.1", "known_error": "In our tests on 28 metals, its plasma frequencies missed the measured ones by 13% in the median and were mostly too high, most of all in the magnets Fe and FeSn, at 1.7 and 2.6 times the measured."}, "notes": ["BoltzTraP2 interpolated the bands from 826 irreducible k-points. The sums over the Fermi surface are at 300 K, without spin–orbit coupling. The plasma frequency is Drude's, unscreened. All electrons are taken to have one mean free path λ, which isn't calculated. Correlations that make electrons heavier are left out."], "caution": "Some of these results are doubtful; see the notes after them.", "values": {"plasma_frequency_eV": 0.38, "rms_fermi_velocity_1e5_m_per_s": 2.36, "resistivity_times_mean_free_path_1e-16_ohm_m2": 935, "lowest_plasma_frequency_eV": 0.33, "highest_plasma_frequency_eV": 0.41, "resistivity_times_mean_free_path_along_best_axis_1e-16_ohm_m2": 861, "resistivity_times_mean_free_path_along_worst_axis_1e-16_ohm_m2": null}, "structure": {"cell": {"a": 3.523, "c": 17.115}, "sites": [["Y", "6c", 0, 0, 0.2529], ["C", "3a", 0, 0, 0], ["O", "3b", 0, 0, 0.5]], "relaxed_in": "r²SCAN", "starting_structure": "a calculated one, made by putting other elements into a structure from the Materials Project or the Crystallography Open Database and relaxing it with the learned potential PET-OMat"}, "ground_state": {"method": "r²SCAN", "program": "dft", "energy_above_hull_meV_per_atom": 8, "magnetic_order": "none"}, "notes_on_the_results": {"notes": ["The plasma frequency is 0.41 eV in the ab plane and 0.33 along c, with a root mean square of 0.38. On their own k-mesh, these sums have 0.015 states per eV and atom at the Fermi level.", "The resistivity times λ is 861 × 10⁻¹⁶ Ω m² in the ab plane and 1100 along c, with a harmonic mean of 935. A product of over 999 isn't given as a value, since it is only rough, and the k-mesh's noise can make it far too low.", "In this method it has few carriers, whose number rests on a slight overlap of the bands, so these figures are only rough.", "The remaining notes are on the crystal's structure and ground state.", "The crystal lies 8 meV per atom above another structure of this formula, one from Alexandria in space group C2/c.", "The ground state's bands, in r²SCAN, touch or overlap only slightly, and that functional can close a real gap."]}, "run_times": {"this_property": ["r²SCAN single point with band energies, 5 runs (4 atoms, 864 k-points): from 8 s (bands at 132 k-points) to 17 s (bands at 826 k-points) on 4 vCPUs (AMD EPYC), summing to 57 s.", "BoltzTraP2, band interpolation and Boltzmann transport, 3 runs (4 atoms, 3 bands): from 5 s (132 irreducible k-points) to 8 s (826 irreducible k-points) on 4 vCPUs (AMD EPYC), summing to 19 s.", "Together these used 5.1 vCPU-minutes."]}}